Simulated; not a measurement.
{"formula": "Rb4ThPu3Se8", "space_group": "R-3m", "property": "relaxed structure and formation energy", "method": {"name": "r²SCAN+rVV10", "program": "dft", "known_error": "On compounds of Pa to Cm in our tests, with or without rVV10, it missed over 50 measured formation enthalpies by 0.07 to 0.08 eV per atom and 147 volumes by 2.2% on average."}, "notes": ["A learned potential took the relaxation's first steps, and DFT finished it. No distortion of lower symmetry was looked for, except any that an order of spins or orbitals brings, so the crystal may be unstable against one.", "The values with spin–orbit coupling rest on a further run, with no atom moved and the spins started along c. All the others leave it out. With Pa to Cm we haven't tested the coupling's effect on the formation energy against measurement, and it can differ much between functionals and between programs.", "The hull is built from a list of measured and predicted phases of these elements, in the same method. Most of those were relaxed by a learned potential and then loosely by DFT, which in a few left the potential's cell as it was.", "In our tests the cohesive energies of Th to Cm missed by up to 1 eV per atom.", "The density takes Pu's mass number as 244.", "The states at the Fermi level are averaged over about 0.1 eV.", "A label such as Rb1 counts that element's sites, in the structure's order.", "The formation energy is relative to bcc Rb, fcc Th, distorted δ-Pu (not its usual form, antiferromagnetic in r²SCAN+rVV10, unlike the real metal) and trigonal Se.", "Our list of phases has no other structure of this formula, so none was compared.", "A partly filled 5f shell has several states in r²SCAN, and a calculation can end in one that is up to 0.1 eV per atom above the lowest, with another gap and another ranking of the magnetic orders. In our tests, r²SCAN's volumes for metals with moments on plutonium ran from 6% too small to 10% too large.", "The moments on plutonium are the spins alone, without the orbital moment, which opposes the spin and is usually as large or larger. The real moments on plutonium, and their order, may be quite different, and in many such metals they vanish. With five 5f electrons plutonium's real moment is about 1 μB at most, and with six it is zero, so a larger spin here doesn't mean a larger real moment.", "Thorium and plutonium have no stable isotopes, so this crystal is radioactive.", "r²SCAN+rVV10 can give a metal moments that are too large, or that the real one lacks, and can choose the wrong order."], "caution": "Some of these results are doubtful; see the notes after them.", "values": {"formation_energy_eV_per_atom": -1.843, "energy_above_hull_meV_per_atom": 0, "cohesive_energy_eV_per_atom": 4.49, "band_gap_eV": 0.0, "states_at_fermi_level_per_eV_per_atom": 0.59, "unenhanced_sommerfeld_coefficient_mJ_per_K2_per_mol_of_atoms": 1.4, "density_g_per_cm3": 6.25, "volume_Å3_per_atom": 32.17, "magnetic_order": "ferromagnetic", "kind_of_order_is_decided_in_this_method": false, "net_moment_μB_per_formula_unit": 16.0, "formation_energy_with_spin_orbit_eV_per_atom": -1.817, "band_gap_with_spin_orbit_eV": 0.0, "states_at_fermi_level_with_spin_orbit_per_eV_per_atom": 0.61, "dimensions_of_bonding": 3, "is_polar": false, "nearest_neighbours_Å": {"Th–Se": 2.93, "Pu–Se": 2.96, "Rb–Se": 3.42}, "neighbours": {"Rb1": "6 Se at 3.47 Å [RbSe₆ octahedron, angles 79 to 101°]", "Rb2": "6 Se (4 at 3.42 and 2 at 3.44 Å) [RbSe₆ octahedron, angles 77 to 103°]", "Th": "6 Se at 2.93 Å [ThSe₆ octahedron, angles 87 to 93°]", "Pu": "6 Se (2 at 2.96 and 4 at 2.99 Å) [PuSe₆ octahedron, angles 84 to 96°]", "Se1": "3 Pu at 2.96 Å and 3 Rb at 3.44 Å", "Se2": "1 Th at 2.93 Å, 2 Pu at 2.99 Å and 3 Rb (2 at 3.42 and 1 at 3.47 Å)"}, "lowest_mixture_of_other_formulas": [{"formula": "RbPuSe2", "space_group": "R-3m", "share_of_atoms": 0.5, "formation_energy_eV_per_atom": -1.82, "structure_is_by_analogy": true}, {"formula": "Rb2ThSe3", "space_group": "C2/m", "share_of_atoms": 0.375, "formation_energy_eV_per_atom": -1.828, "structure_is_from": "Alexandria"}, {"formula": "PuSe", "space_group": "R-3m", "share_of_atoms": 0.125, "formation_energy_eV_per_atom": -1.914, "structure_is_from": "the Materials Project"}], "energy_above_that_mixture_meV_per_atom": -8}, "structure": {"cell": {"a": 8.691, "c": 23.607}, "sites": [["Rb", "3a", 0, 0, 0], ["Rb", "9e", 0.5, 0, 0], ["Th", "3b", 0, 0, 0.5], ["Pu", "9d", 0.5, 0, 0.5], ["Se", "6c", 0, 0, 0.2336], ["Se", "18h", 0.1636, 0.8364, 0.5671]], "relaxed_in": "r²SCAN+rVV10", "before_relaxation": {"source": "a calculated one from the Alexandria database", "space_group": "R-3m", "cell": {"a": 8.692, "c": 23.958}, "sites": [["Rb", "3a", 0, 0, 0], ["Rb", "9e", 0.5, 0, 0], ["Th", "3b", 0, 0, 0.5], ["Pu", "9d", 0.5, 0, 0.5], ["Se", "6c", 0, 0, 0.2311], ["Se", "18h", 0.1649, 0.8351, 0.5662]]}}, "notes_on_the_results": {"notes": ["Through its 6 Se, Th shares edges with 6 Pu. Through its 6 Se, Pu shares edges with 2 Th and 4 Pu. That count leaves out Rb.", "The magnetic order is undecided, since the lowest states are too close to rank with confidence.", "Any gap is under 0.05 eV. Its Fermi level lies less than 0.1 eV above a gap of about 0.5 eV, with 1 electron between them for every 16 atoms. DFT can miss strong correlation in the 5f bands of plutonium, so the real states at the Fermi level may be quite different."]}, "run_times": {"relaxation_and_ground_state": ["The learned potential PET-OMat, first guess at the structure, which DFT may not use (16 atoms): 9 s on 4 vCPUs (AMD EPYC).", "r²SCAN+rVV10 single point (16 atoms, 25 k-points, spin-polarised): 3.7 min on 4 vCPUs (Intel Xeon).", "r²SCAN+rVV10 single point, 11 runs (spin-polarised): from 26 s (16 atoms, 98 k-points, light settings) to 20 min (32 atoms, 256 k-points) on 16 vCPUs (Intel Xeon), summing to 48 min.", "r²SCAN+rVV10 single point (64 atoms, 64 k-points, spin-polarised, light settings): 16 min on 32 vCPUs (Intel Xeon).", "r²SCAN+rVV10 relaxation (16 atoms, 108 k-points, spin-polarised, 6 steps): 7.3 min on 16 vCPUs (Intel Xeon).", "r²SCAN+rVV10 single point with band energies, 2 runs (16 atoms, 8×8×8 k-mesh, spin-polarised): 4.1 min (bands at 3 k-points) and 4.8 min (bands at 60 k-points) on 16 vCPUs (Intel Xeon).", "r²SCAN+rVV10 single point with density of states (16 atoms, 50 k-points, 400-point k-mesh for the density of states, spin-polarised): 1.7 min on 16 vCPUs (Intel Xeon).", "r²SCAN+rVV10+SOC single point with density of states (16 atoms, 50 k-points, 400-point k-mesh for the density of states): 12 min on 16 vCPUs (Intel Xeon).", "Together these used 29 vCPU-hours."]}}